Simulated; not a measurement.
{"guest": "B", "face": "Cu(110)", "about": "B in place of Cu, from the face inwards. That bears on whether it gathers at the face of a growing film of Cu, or is buried in it.", "method": "Plane-wave PAW DFT in VASP 6.6.1, with its usual datasets at 450 eV. rev-vdW-DF2 made the structures, from the proposals of the learned potential PET-MAD. RPBE, BEEF-vdW and r²SCAN+rVV10 are single points on those, with all lengths scaled to each one's own lattice. The face is an ideal one, in a small cell with no other defect, and energies are electronic unless they say otherwise. The slab is Cu54, 10.1 Å thick with its lowest 18 atoms held, in a cell of 0.55 nm² by 23.7 Å. Its k-mesh is 3×3 for structures and 7×7 for energies, which are extrapolated from a Gaussian smearing of 0.2 eV, and have a dipole correction. The slab's runs have no spin, and each state was tested for a magnet from one start in rev-vdW-DF2. Against rev-vdW-DF2's, lengths are +2.0% in RPBE, +1.6% in BEEF-vdW, -1.0% in r²SCAN+rVV10. The guest is counted from BH3 less 3/2 H2, in the gas, and the atom that it replaces from solid Cu.", "search": "One Cu atom was replaced in each of 4 of its planes. At each site, PET-MAD relaxed 32 starts up to 1.5 Å off the site, and DFT the lowest one or two that stayed within 2.4 Å of it and left the other atoms on theirs. Any structure in which whole planes of the film had slid was set aside, even if lower, since these values are for the unfaulted film. The guest may be lower between the atoms, on top of the face, or where a neighbour has filled the site, none of which is sought here, and nor is any barrier.", "known_errors": ["Our check against measurements, mostly quoted ones, had only lone atoms in pure metals, with no halogen and only two on a lattice site. It added the interstitials' zero-point energies. For the deepest H's energy against the enthalpy of solution in the bulk, in 14 cases (H), rev-vdW-DF2 was off by a mean 0.11 eV (24% of their mean size), and by 21% in the changes between them, which met our mark. The first figure is 42% in RPBE, 52% in BEEF-vdW and 23% in r²SCAN+rVV10. For the face's state against the deepest, beside the enthalpy of segregation, in 15 cases (C, S, Si and H), rev-vdW-DF2 was off by a mean 0.29 eV (23% of their mean size), and by 56% in the changes between them, which missed our mark. The first figure is 25% in RPBE, 25% in BEEF-vdW and 30% in r²SCAN+rVV10. Those on a lattice site were off by 0.70 eV (50%) and 0.75 eV (79%), against measurements that we had marked beforehand as weak.", "In random samples, the differences between a case's states and tops moved by a mean 0.01 eV (1% of their mean size) and at most 0.10 eV, in 174 cases, with two more k-points each way in rev-vdW-DF2. Lone atoms' formation energies then moved by a mean 0.01 eV (1% of their mean size) and at most 0.14 eV, in 171 cases. The Bader charges' grid wasn't tested.", "Our DFT code, a second code with its own datasets, differed on the energies between states and tops by a mean 0.02 eV (1% of their mean size) and at most 0.14 eV, in 122 cases, and in r²SCAN+rVV10 by a mean 0.02 eV (1% of their mean size) and at most 0.15 eV, in 122 cases. It didn't repeat the formation energies.", "On lattice sites, a larger slab moved those differences in rev-vdW-DF2 by a mean 0.11 eV (13% of their mean size) and at most 0.53 eV, in 18 cases, and the formation energies by a mean 0.09 eV (5% of their mean size) and at most 0.59 eV, in 20 cases.", "Between the atoms, a larger slab moved those differences in rev-vdW-DF2 by a mean 0.08 eV (4% of their mean size) and at most 0.37 eV, in 9 cases, and the formation energies by a mean 0.05 eV (4% of their mean size) and at most 0.20 eV, in 9 cases.", "With three times the starts, on the same potential, 1 of 119 states and 1 of 15 tops were new or over 0.05 eV lower."], "sites": [{"site_under_the_outermost_atoms_Å": 0.0, "the_guest_lies": "in the site", "formation_energy_eV": {"rev-vdW-DF2": -0.01, "RPBE": 0.28, "BEEF-vdW": 0.34, "r²SCAN+rVV10": -0.06, "range": "0.40 eV, 232% of their mean size", "signs": "differ"}, "energy_over_that_at_3.7_Å_eV": {"rev-vdW-DF2": -0.72, "RPBE": -0.71, "BEEF-vdW": -0.66, "r²SCAN+rVV10": -0.84, "range": "0.18 eV, 25% of their mean size", "signs": "agree"}, "in_rev-vdW-DF2": {"move_off_the_site_Å": 0.68, "height_over_the_clean_face's_outermost_atoms_Å": -0.59, "nearest_neighbours_Å": {"Cu": [2.03, 2.11, 2.11, 2.14, 2.24, 2.24]}, "bader_charge_e": -0.2, "largest_move_of_a_film_atom_Å": 0.29, "it_and_its_neighbours_Å": "B 0.00 0.00 -0.59; Cu 0.12 -0.32 -2.59; Cu -2.02 0.26 -1.14; Cu 1.39 1.49 -1.13; Cu -0.70 1.93 0.02; Cu 2.01 -0.89 -1.00; Cu -1.01 -1.96 -0.99"}}, {"site_under_the_outermost_atoms_Å": 1.2, "the_guest_lies": "beside or over the vacancy, rather than in it", "formation_energy_eV": {"rev-vdW-DF2": 0.3, "RPBE": 0.54, "BEEF-vdW": 0.63, "r²SCAN+rVV10": 0.3, "range": "0.33 eV, 75% of their mean size", "signs": "agree"}, "energy_over_that_at_3.7_Å_eV": {"rev-vdW-DF2": -0.41, "RPBE": -0.45, "BEEF-vdW": -0.36, "r²SCAN+rVV10": -0.49, "range": "0.13 eV, 30% of their mean size", "signs": "agree"}, "in_rev-vdW-DF2": {"move_off_the_site_Å": 1.19, "height_over_the_clean_face's_outermost_atoms_Å": -0.2, "nearest_neighbours_Å": {"Cu": [2.05, 2.05, 2.05, 2.06, 2.12]}, "bader_charge_e": -0.12, "largest_move_of_a_film_atom_Å": 0.66, "it_and_its_neighbours_Å": "B 0.00 0.00 -0.20; Cu 1.78 -1.02 -0.18; Cu -2.02 0.18 0.08; Cu -0.76 -1.90 -0.20; Cu 1.47 1.42 0.07; Cu -0.64 1.81 -1.11"}}, {"site_under_the_outermost_atoms_Å": 2.5, "the_guest_lies": "in the site", "formation_energy_eV": {"rev-vdW-DF2": 0.62, "RPBE": 0.9, "BEEF-vdW": 0.92, "r²SCAN+rVV10": 0.67, "range": "0.30 eV, 39% of their mean size", "signs": "agree"}, "energy_over_that_at_3.7_Å_eV": {"rev-vdW-DF2": -0.1, "RPBE": -0.09, "BEEF-vdW": -0.07, "r²SCAN+rVV10": -0.11, "range": "0.04 eV, of values near zero", "signs": "agree"}, "in_rev-vdW-DF2": {"move_off_the_site_Å": 0.49, "height_over_the_clean_face's_outermost_atoms_Å": -2.94, "nearest_neighbours_Å": {"Cu": [2.1, 2.11, 2.23, 2.24, 2.3, 2.32, 2.34]}, "bader_charge_e": -0.2, "largest_move_of_a_film_atom_Å": 0.86, "it_and_its_neighbours_Å": "B 0.00 0.00 -2.94; Cu 0.09 -0.24 -0.85; Cu 0.06 -0.14 -5.05; Cu -2.03 0.44 -3.75; Cu 1.31 1.63 -3.75; Cu -0.75 2.13 -2.46; Cu -1.14 -1.88 -3.69; Cu 2.09 -0.73 -3.69"}}, {"site_under_the_outermost_atoms_Å": 3.7, "the_guest_lies": "in the site", "formation_energy_eV": {"rev-vdW-DF2": 0.71, "RPBE": 0.99, "BEEF-vdW": 0.99, "r²SCAN+rVV10": 0.78, "range": "0.28 eV, 32% of their mean size", "signs": "agree"}, "in_rev-vdW-DF2": {"move_off_the_site_Å": 0.51, "height_over_the_clean_face's_outermost_atoms_Å": -4.17, "nearest_neighbours_Å": {"Cu": [2.16, 2.18, 2.22, 2.24, 2.27, 2.29, 2.36, 2.36]}, "bader_charge_e": -0.25, "largest_move_of_a_film_atom_Å": 0.5, "it_and_its_neighbours_Å": "B 0.00 0.00 -4.17; Cu 0.10 -0.26 -6.31; Cu -0.71 2.03 -3.79; Cu -2.01 0.32 -5.06; Cu 1.38 1.52 -5.06; Cu -1.67 0.05 -2.63; Cu 1.29 1.10 -2.63; Cu -1.06 -1.98 -4.90; Cu 2.07 -0.87 -4.90"}}], "doubts": ["Some of these results are doubtful; see the notes after them."], "notes_on_the_results": {"doubts": ["The state at 1.2 Å has a whole plane of the film shifted sideways by 0.3 Å, so its energy may depend on the slab's size.", "The state at 3.7 Å has a whole plane of the film shifted sideways by 0.4 Å, so its energy may depend on the slab's size."]}, "run_times": ["rev-vdW-DF2 single points on a crystal at several volumes in VASP (1 atoms): 406 s on 16 vCPUs (AMD EPYC).", "RPBE single points on a crystal at several volumes in VASP (1 atoms): 24 s on 16 vCPUs (AMD EPYC).", "BEEF-vdW single points on a crystal at several volumes in VASP (1 atoms): 333 s on 16 vCPUs (AMD EPYC).", "r²SCAN+rVV10 single points on a crystal at several volumes in VASP (1 atoms): 81 s on 16 vCPUs (AMD EPYC).", "a search with the learned potential PET-MAD, 5 runs (54 atoms): 49 to 124 s each on 16 vCPUs (AMD EPYC).", "rev-vdW-DF2 relaxation of a slab in VASP, with the learned potential PET-MAD choosing the steps, 10 runs (54 atoms): 367 to 1,081 s each on 16 vCPUs (AMD EPYC, Intel Xeon).", "rev-vdW-DF2 single point on a slab in VASP, with Bader's charges by critic2, 7 runs (54 atoms): 919 to 1,716 s each on 16 vCPUs (AMD EPYC, Intel Xeon).", "RPBE, BEEF-vdW and r²SCAN+rVV10 single points on a slab in VASP, 5 runs (54 atoms): 4,785 to 7,196 s each on 16 vCPUs (AMD EPYC).", "rev-vdW-DF2 test for spin in VASP, 5 runs (54 atoms): 977 to 1,312 s each on 16 vCPUs (AMD EPYC, Intel Xeon).", "rev-vdW-DF2 relaxation of a molecule, and its single points in four functionals, in VASP, 2 runs (2 to 4 atoms): 132 to 462 s each on 16 vCPUs (AMD EPYC)."]}